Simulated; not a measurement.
{"formula": "Y2ZnS4", "space_group": "Fd-3m", "property": "relaxed structure and formation energy", "method": {"name": "r²SCAN", "program": "dft", "known_error": "On compounds other than oxides and halides in our tests, it missed measured formation enthalpies by 0.06 eV per atom and volumes by 1.6% on average. Its competing phases and elements may have used any of our builds. Put on one zero, their energies agreed within 0.13 meV per atom in nine of ten, but about one magnetic run in fifty ended in another state."}, "notes": ["A learned potential took the relaxation's first steps, and DFT finished it. No distortion of lower symmetry was looked for, except any that an order of spins or orbitals brings, so the crystal may be unstable against one.", "The hull is built from a list of measured and predicted phases of these elements, in the same method. Most of those were relaxed by a learned potential and then loosely by DFT, which in a few left the potential's cell as it was.", "In our tests the cohesive energies of 22 transition metals missed by 0.4 eV per atom on average, and a compound carries its elements' errors in proportion.", "The formation energy is relative to hcp Y (ferromagnetic in r²SCAN, unlike the real metal; the moments lower that metal by about 40 meV per Y atom), hcp Zn and orthorhombic S₈.", "A real form can lie above another if it is made at high pressure or temperature. DFT can also misrank two forms, as r²SCAN puts rutile above anatase, and hcp Co above bcc."], "values": {"formation_energy_eV_per_atom": -1.942, "energy_above_hull_meV_per_atom": 59, "cohesive_energy_eV_per_atom": 5.02, "band_gap_eV": 1.09, "gap_is_direct": true, "least_direct_gap_eV": 1.09, "density_g_per_cm3": 3.73, "volume_Å3_per_atom": 23.6, "magnetic_order": "none", "dimensions_of_bonding": 3, "is_polar": false, "nearest_neighbours_Å": {"Zn–S": 2.4, "Y–S": 2.73}, "neighbours": {"Y": "6 S at 2.73 Å [YS₆ octahedron]", "Zn": "4 S at 2.40 Å [ZnS₄ tetrahedron]", "S": "1 Zn at 2.40 Å and 3 Y at 2.73 Å"}, "shortest_distances_of_other_pairs_Å": {"Y–Y": 3.88}, "lowest_mixture_of_other_formulas": [{"formula": "Y2S3", "space_group": "Ia-3", "share_of_atoms": 0.714, "formation_energy_eV_per_atom": -2.408, "structure_is_by_analogy": true}, {"formula": "ZnS", "space_group": "F-43m", "share_of_atoms": 0.286, "formation_energy_eV_per_atom": -0.982, "structure_is_from": "the Materials Project"}], "energy_above_that_mixture_meV_per_atom": 59}, "structure": {"origin_choice": 2, "cell": {"a": 10.974}, "sites": [["Y", "16c", 0, 0, 0], ["Zn", "8b", 0.375, 0.375, 0.375], ["S", "32e", 0.2489, 0.2489, 0.2489]], "relaxed_in": "r²SCAN", "before_relaxation": {"source": "a calculated one from the Materials Project", "space_group": "Fd-3m", "origin_choice": 2, "cell": {"a": 11.032}, "sites": [["Y", "16c", 0, 0, 0], ["Zn", "8b", 0.375, 0.375, 0.375], ["S", "32e", 0.2485, 0.2485, 0.2485]]}}, "notes_on_the_results": {"notes": ["Through its 6 S, Y shares edges with 6 Y, and corners with 6 Zn. Through its 4 S, Zn shares corners with 12 Y.", "Another structure of this formula, one from the Materials Project in space group Pnma, lies 42 meV per atom below the crystal. That structure has a formation energy of −1.984 eV per atom and 24.0 Å³ per atom, and is listed with 28 atoms in its primitive cell. On its own mesh of k-points, that structure's gap is 2.8 eV in r²SCAN. The Materials Project or the COD lists a sample in that space group.", "The Y₂S₃ in the mixture lies 9 meV per atom below a measured form, which is in space group P2_1/m (COD 4030479).", "The relaxed crystal is itself among the listed phases, one from the Materials Project, and the Materials Project or the COD lists a sample in its space group.", "No moments survive from a start with parallel spins.", "The band gap is direct, at Γ.", "At its size, the gap in r²SCAN is typically 20 to 40% too narrow, by our tests, and can be under half the real one."]}, "run_times": {"relaxation_and_ground_state": ["r²SCAN single point, 2 runs (14 atoms): 6 s (5×5×5 k-mesh) and 7 s (3×3×3 k-mesh, spin-polarised) on 4 vCPUs (AMD EPYC).", "r²SCAN relaxation (14 atoms, 3×3×3 k-mesh, 4 steps): 7 s on 4 vCPUs (AMD EPYC).", "r²SCAN single point with band energies, 2 runs (14 atoms, 3×3×3 k-mesh): 6 s (bands at 20 k-points) and 7 s (bands at 2 k-points) on 4 vCPUs (AMD EPYC).", "Together these used 2.2 vCPU-minutes."]}}